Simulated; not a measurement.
{"formula": "RbGaSnTe3", "space_group": "Cmcm", "property": "electric field gradients and quadrupole couplings", "method": {"name": "r²SCAN+rVV10", "program": "dft", "known_error": "In our tests on 74 crystals, 83 quadrupole couplings of various elements lay typically 10% from the measured ones, and within 25% four times in five, though small ones can be far off."}, "notes": ["The gradients are for atoms at rest. Vzz is the tensor's principal value of largest size. A coupling is the size of eQVzz/h, for the isotope's tabulated quadrupole moment Q (Stone, IAEA, INDC(NDS)-0833, 2021). A site's number counts its element's sites in the structure's order.", "Spin–orbit coupling is left out, which can move the gradients at and beside Sn and Te. In our tests it moved some heavy elements' by next to nothing, and Bi's in Bi₂Se₃ by over half."], "caution": "Some of these results are doubtful; see the notes after them.", "values": {"sites": {"Rb": {"Vzz_1e21_V_per_m2": 0.39, "asymmetry": 0.95, "isotope": "87Rb", "quadrupole_coupling_size_MHz": 1.26, "highest_NQR_line_MHz": 0.721}, "Ga": {"Vzz_1e21_V_per_m2": -5.28, "asymmetry": 0.43, "Vzz_axis": "along c", "isotope": "69Ga", "quadrupole_coupling_size_MHz": 21.8, "highest_NQR_line_MHz": 11.2}, "Sn": {"Vzz_1e21_V_per_m2": 0.95, "asymmetry": 0.81}, "Te1": {"Vzz_1e21_V_per_m2": 17.7, "asymmetry": 0.65}, "Te2": {"Vzz_1e21_V_per_m2": 27.7, "asymmetry": 0.11}}}, "structure": {"cell": {"a": 4.455, "b": 15.856, "c": 11.833}, "sites": [["Rb", "4c", 0, 0.2592, 0.25], ["Ga", "4c", 0, 0.5468, 0.25], ["Sn", "4a", 0, 0, 0], ["Te", "4c", 0, 0.9444, 0.25], ["Te", "8f", 0, 0.3669, 0.5627]], "relaxed_in": "r²SCAN+rVV10", "starting_structure": "a calculated one from the Open Quantum Materials Database"}, "ground_state": {"method": "r²SCAN+rVV10", "program": "dft", "energy_above_hull_meV_per_atom": 26, "magnetic_order": "none"}, "notes_on_the_results": {"notes": ["By Löwdin's projections, Ga's p orbital along the axis of Vzz holds 0.65 electrons, and the two across it 0.62 each on average. These counts move charge from anions to cations, so they compare only between sites with like neighbours, and to about 0.03 electron. In our tests an imbalance of under 0.2 electron followed the gradient poorly.", "At Rb, Sn, Te1 and Te2, a coarser mesh of k-points may change the gradient by up to a quarter, or by 0.04 × 10²¹ V/m² where it is small.", "Where the asymmetry is near 1, Vzz's sign and axis say little."]}, "run_times": {"this_property": ["r²SCAN+rVV10 single point with electric field gradients, 2 runs (12 atoms): 21 s (288 k-points) and 27 s (432 k-points) on 16 vCPUs (Intel Xeon).", "r²SCAN+rVV10 single point (12 atoms, 288 k-points): 31 s on 16 vCPUs (Intel Xeon).", "Together these used 21 vCPU-minutes."]}}